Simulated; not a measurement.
{"formula": "CsPbI3", "space_group": "Pnma", "property": "the gap in a hybrid whose exact exchange follows the crystal's screening at every distance", "method": {"name": "a range-separated dielectric-dependent hybrid, starting from the crystal as relaxed in r²SCAN+rVV10", "program": "dft", "run_in": "DD-RSH-CAM with spin–orbit coupling", "in_general": "DD-RSH-CAM (Chen et al., 2018, Phys. Rev. Materials 2, 073803) has full exact exchange at short range, and at long range a share 1/ε∞, by r²SCAN. Elements beyond Ni bring spin–orbit coupling, except beside some lanthanides. Zero-point motion is omitted. On 37 semiconductors without O or Cu, at measured cells, its mean error was 0.16 eV, and plain HSE06's 0.22. Many oxides' gaps are 0.5 to 1 eV too wide. The DFT code gives the permittivity, the screening and the levels. Our own scripts fit the range, and find the band edges, taking levels between the k-mesh's points from a like hybrid of shorter range.", "caveats": ["Two forms have this group. This is the black perovskite, and the yellow form is calculated apart."]}, "structure": {"cell": {"a": 9.057, "b": 12.462, "c": 8.275}, "sites": [["Cs", "4c", 0.09, 0.25, 0.4608], ["Pb", "4a", 0, 0, 0], ["I", "4c", 0.4975, 0.25, 0.5826], ["I", "8d", 0.1898, 0.5392, 0.6788]], "relaxed_in": "r²SCAN+rVV10", "starting_structure": "a measured one from the Crystallography Open Database"}, "values": {"band_gap_by_DD-RSH-CAM_in_eV": 1.74, "excess_of_the_least_direct_gap_over_the_band_gap_by_DD-RSH-CAM_in_eV": 0, "electronic_permittivity_by_r²SCAN": 4.98, "inverse_range_of_the_screening_in_Å⁻¹": 1.07}, "notes_on_the_results": {"notes": ["The DFT code calculated the crystal as relaxed in r²SCAN+rVV10, with no atom moved, and made its orbitals self-consistent in the dielectric-dependent hybrid DD-RSH-CAM. Here its share of exact exchange falls from 100% at short range to 20.1% at long range, and the rest is PBE's. The share is half way down when two electrons are 0.45 Å apart.", "The share at long range is the inverse of the electronic permittivity, which by perturbation theory in r²SCAN is 4.98, the mean of the principal values 4.75, 5.02 and 5.17.", "The inverse range, μ = 1.07 Å⁻¹, is fitted to the screening, as calculated at 2122 wavevectors in the random-phase approximation on r²SCAN's bands.", "Band gap in DD-RSH-CAM, with spin–orbit coupling: 1.74 eV, direct, at Γ. Without the coupling the band gap is 2.81 eV. The change that the coupling makes was found on a coarser k-mesh."]}, "run_times": {"this_calculation": ["r²SCAN DFPT permittivity and Born charges with their ground state (20 atoms, 24 k-points, 90-point k-mesh for the density and further k-points of its own for the field's response): 8.4 min on 16 vCPUs (Intel Xeon).", "RPA@r²SCAN dielectric matrix at one q-point with its ground state (20 atoms, 1 k-point, 3,896 empty bands, 100 eV screening cutoff): 3.1 min on 16 vCPUs (AMD EPYC).", "DD-RSH-CAM single point, 2 runs (20 atoms): 82 s (8 k-points) and 1.9 min (4 k-points) on 32 vCPUs.", "DD-RSH-CAM's screened stand-in single point with band energies, 2 runs (20 atoms): 97 s (8 k-points, bands at 1 k-point) and 1.7 min (4 k-points, bands at 3 k-points) on 32 vCPUs (AMD EPYC).", "r²SCAN+SOC single point with band energies (20 atoms, 8 k-points, with a search for the band edges over many further k-points): 30 s on 16 vCPUs (AMD EPYC).", "DD-RSH-CAM+SOC single point (20 atoms, 4 k-points): 19 min on 32 vCPUs (Intel Xeon).", "Together these used 17 vCPU-hours."]}}